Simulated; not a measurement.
{"formula": "CdZn2O3", "space_group": "Cc", "property": "piezoelectric response", "method": {"name": "r²SCAN, from the Berry phases and stresses of strained cells, the Born charges and the vibrations at Γ, at 0 K", "program": "dft", "known_error": "In our tests of r²SCAN on three crystals like wurtzite, d₃₃ was 2 to 20% from the measured one, and a soft crystal's coefficients, or those whose electrons' and atoms' parts largely cancel, can be much further off."}, "notes": ["The coefficients are the independent ones of one domain, in Voigt's notation, with x along a and y in the plane of a and b. e is for a held strain, and d for a free crystal.", "The remaining notes are on the crystal's structure and ground state.", "The gap of an oxide of Zn, Cd, In or tetravalent Sn in r²SCAN is often half the real one."], "values": {"largest_longitudinal_e_C_per_m2": 1.11, "largest_longitudinal_d_pC_per_N": 11.4, "largest_shear_d_pC_per_N": 20.1, "size_of_hydrostatic_d_pC_per_N": 0.6, "largest_longitudinal_g_mV_m_per_N": 100.0, "largest_thickness_coupling_k2_percent": 6.3, "largest_shear_thickness_coupling_k2_percent": 16.1, "largest_clamped_film_e31f_C_per_m2": 1.14, "largest_harvesting_figure_GPa": 12.9, "e_C_per_m2": {"e11": -0.76, "e12": 0.82, "e13": -0.01, "e15": -0.5, "e24": -0.5, "e26": 0.75, "e31": -0.5, "e32": -0.55, "e33": 1.11, "e35": 0.04}, "d_pC_per_N": {"d11": -8.3, "d12": 8.9, "d13": -0.5, "d15": -8.2, "d24": -7.7, "d26": 16.3, "d31": -5.3, "d32": -5.4, "d33": 11.3, "d35": 2.4}, "elastic_constants_GPa": {"C11": 191, "C12": 117, "C13": 97.0, "C22": 193, "C23": 102, "C33": 191, "C44": 28.3, "C55": 24.8, "C66": 38.1, "C15": 19.8, "C25": -15.1, "C35": 0.8, "C46": -17.2}}, "structure": {"cell": {"a": 5.761, "b": 10.081, "c": 5.713, "beta": 108.58}, "sites": [["Cd", "4a", 0, 0.0876, 0], ["Zn", "4a", 0.0004, 0.4176, 0.0068], ["Zn", "4a", 0.0017, 0.2558, 0.508], ["O", "4a", 0.0987, 0.4189, 0.3716], ["O", "4a", 0.1405, 0.2671, 0.8741], ["O", "4a", 0.1429, 0.0986, 0.403]], "relaxed_in": "r²SCAN", "starting_structure": "a calculated one from the Alexandria database"}, "ground_state": {"method": "r²SCAN", "program": "dft", "energy_above_hull_meV_per_atom": 47, "magnetic_order": "none"}, "notes_on_the_results": {"notes": ["The longitudinal e is largest in size along (x, y, z) = (0.01, 0.00, 1.00), at +1.11 C/m². Of that, −0.79 comes from the electrons with the atoms held, and +1.90 from the atoms' shifts, to which the vibration at 355 cm⁻¹ (85% O, by kinetic energy) gives +1.21.", "A plate's most nearly longitudinal thickness vibration has a coupling k² of up to 6.3%, with the plate's normal along (x, y, z) = (0.01, 0.00, 1.00). Along it, the static permittivity with the cell held is 10.8, and the stiffness against stretching is 191 GPa. A shear thickness vibration's k² is up to 16.1%, with the normal along (x, y, z) = (−0.27, 0.51, 0.82). Its motion is along (x, y, z) = (−0.40, 0.70, −0.60), with an e of 0.95 C/m² in size and a stiffness at zero field of 48.9 GPa. The static permittivity along that normal is 10.8.", "In a film that its substrate holds in the plane, the transverse coefficient e₃₁,f, which is the charge on its faces for a stretch in the plane, is up to 1.14 C/m² in size, with the film's normal along (x, y, z) = (0.94, 0.00, 0.34). With that normal, e₃₁,f is +1.14 C/m² for a stretch along (x, y, z) = (0.00, 1.00, 0.00), against +0.97 for one across that. Of the +1.14, −0.80 comes from the electrons with the atoms held, and +1.94 from the atoms' shifts, to which the vibration at 370 cm⁻¹ (82% O and 14% Zn, by kinetic energy) gives +1.60. The harvesting figure e₃₁,f²/ε is up to 12.9 GPa, with the normal along (x, y, z) = (0.94, 0.00, 0.34), where the film's relative permittivity is 11.4.", "In size, the largest longitudinal d is 11.4 pC/N, along (x, y, z) = (0.03, 0.00, 1.00). The largest voltage coefficient g of a plate with electrodes on its faces, which is d over the free crystal's permittivity, both along its normal, is 100 mV m/N, along (x, y, z) = (0.04, 0.00, 1.00). The largest shear coefficient of any cut is 20.1 pC/N in size, with the field along (x, y, z) = (−0.81, 0.00, 0.58), and the shear in the plane normal to the field. The hydrostatic coefficient, which is the polarisation that an equal pressure on all sides gives, is 0.6 pC/N in size."]}, "run_times": {"this_property": ["r²SCAN DFPT Γ-point phonons, permittivity and Born charges with their ground state (12 atoms, 294 k-points, further k-points of its own for the field's response): 6.1 min on 16 vCPUs (AMD EPYC).", "r²SCAN single point with Berry-phase polarisation, 9 runs (12 atoms, 8×8×8 k-mesh): 41 s to 2.5 min each on 16 vCPUs (AMD EPYC), summing to 9.9 min.", "Together these used 4.3 vCPU-hours."]}}